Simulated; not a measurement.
{"formula": "Na2Ti3Cl8", "space_group": "C2/m", "property": "magnetic ground state among collinear orders", "method": {"name": "r²SCAN+U (U = 1.4 eV on Ti)", "program": "dft", "known_error": "On oxides and halides with a U in our tests, it told rightly whether a magnet has a net moment or is an antiferromagnet in 158 of 184, missed measured ordered moments by 0.3 μB on average, and gave an order to 10 of 11 that really have none. Its competing phases and elements may have used any of our builds. Put on one zero, their energies agreed within 0.13 meV per atom in nine of ten, but about one magnetic run in fifty ended in another state."}, "notes": ["The moments are spins alone, and a site's is that within a sphere whose radius is about 0.4 of its atom's shortest bond.", "A label such as Ti2 counts that element's sites, in the structure's order.", "In our tests on five chlorides and bromides, the gap in r²SCAN with a U was up to 1.5 eV too narrow.", "With a U, an order of the d orbitals can distort a crystal far more than it really does."], "caution": "Some of these results are doubtful; see the notes after them.", "structure": {"cell": {"a": 12.961, "b": 7.519, "c": 7.844, "beta": 123.49}, "sites": [["Na", "4i", 0.3412, 0, 0.5262], ["Ti", "2a", 0, 0, 0], ["Ti", "4e", 0.25, 0.25, 0], ["Cl", "4i", 0.0959, 0, 0.7859], ["Cl", "4i", 0.3994, 0, 0.2211], ["Cl", "8j", 0.1605, 0.2384, 0.2216]], "relaxed_in": "r²SCAN+U (U = 1.4 eV on Ti)", "starting_structure": "a measured one from the Crystallography Open Database"}, "values": {"magnetic_order": "ferrimagnetic", "kind_of_order_is_decided_in_this_method": false, "net_moment_μB_per_formula_unit": 2.0, "magnetisation_T": 0.073, "site_moments_μB": {"Ti2": 1.57, "Ti1": -1.56}, "list_of_orders_from_another_structure_or_filling": [{"order": "spins opposed in 2/3 of the Ti–Ti pairs at 3.75 Å, 2/3 at 6.50 Å and 1/3 at 6.89 Å", "energy_meV_per_magnetic_atom": -18.1}, {"order": "the ground state's order (spins opposed in 2/3 of the Ti–Ti pairs at 3.75 Å, 2/3 at 6.50 Å and 2/3 at 6.89 Å)", "energy_meV_per_magnetic_atom": -18.0}, {"order": "spins opposed in 2/3 of the Ti–Ti pairs at 3.75 Å, 1/3 at 6.50 Å and 1/3 at 6.89 Å", "energy_meV_per_magnetic_atom": -16.3}, {"order": "spins opposed in 2/3 of the Ti–Ti pairs at 3.75 Å, 1/3 at 6.50 Å and 2/3 at 6.89 Å", "energy_meV_per_magnetic_atom": -16.3}, {"order": "parallel spins", "energy_meV_per_magnetic_atom": 0}]}, "ground_state": {"method": "r²SCAN+U", "program": "dft", "energy_above_hull_meV_per_atom": 3}, "notes_on_the_results": {"notes": ["By their coarse meshes of k-points, the list's energies can be several meV off.", "The runs in the list of orders had another structure, spin state or filling of the orbitals than the ground state, so their energies don't measure the coupling of its spins.", "Its volume ends 11% larger than in the measured structure from which it began, which is beyond the usual error.", "The crystal's structure is within 0.1 Å of space group R-3m.", "The crystal's relaxation began in space group R3m with 13 atoms in the primitive cell, and didn't keep that symmetry.", "The magnetic order is undecided, since the lowest states are too close to rank with confidence. One of them has opposed spins and no net moment, and the values are for another. Spins are opposed in all of the Ti1–Ti2 pairs at 3.75 Å and in none of the Ti2–Ti2 pairs at 3.76 Å.", "This is the lowest state found from 18 collinear starts. The list's distances and energies, per Ti, are from rougher runs with fewer k-points, on one structure close to the final one. With the two compared states relaxed and with the full k-points, this state lies 17.1 meV per Ti below parallel spins. The order that is lowest in the list ends 0.2 meV per Ti above this one. The list leaves out further states, from 0.0 up.", "Parallel spins gain 329 meV per Ti in another structure, to which an opposed order led, and the comparison allows for that.", "The electrons with a U may settle in several states, and this is the lowest that a search found in this cell. The orbitals with a U have less symmetry than the starting structure, and the atoms were free to follow. A run that starts from free atoms' orbitals, with high parallel spins, ends instead in a metal. That lies 36 meV per atom above the lowest state that a search of the orbitals finds, with both on a starting guess that a learned potential had relaxed and DFT hadn't."]}}